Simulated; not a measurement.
{"formula": "Sc7Hf2", "space_group": "P-31m", "property": "electric field gradients and quadrupole couplings", "method": {"name": "r²SCAN", "program": "dft", "known_error": "These runs use the DFT code's usual PAW data, as the ground state did."}, "notes": ["The gradients are for atoms at rest. Vzz is the tensor's principal value of largest size. A coupling is the size of eQVzz/h, for the isotope's tabulated quadrupole moment Q (Stone, IAEA, INDC(NDS)-0833, 2021). A site's number counts its element's sites in the structure's order.", "Spin–orbit coupling is left out, which can move the gradients at and beside Hf. In our tests it moved some heavy elements' by next to nothing, and Bi's in Bi₂Se₃ by over half.", "The gradients are those of the magnetic state, whose order, uneven filling of the orbitals or slight distortion can give a site a gradient or an asymmetry that the structure's symmetry forbids. Where it makes a site's atoms differ, the largest is given. An NQR line leaves out the hyperfine field of that order, which would split it."], "caution": "Some of these results are doubtful; see the notes after them.", "values": {"sites": {"Sc1": {"Vzz_1e21_V_per_m2": 1.82, "asymmetry": 0.0, "Vzz_axis": "along c", "isotope": "45Sc", "quadrupole_coupling_size_MHz": 9.66, "highest_NQR_line_MHz": 2.07}, "Sc2": {"Vzz_1e21_V_per_m2": -2.04, "asymmetry": 0.06, "Vzz_axis": "at 31° to its shortest bond (to Hf)", "isotope": "45Sc", "quadrupole_coupling_size_MHz": 10.9, "highest_NQR_line_MHz": 2.33}, "Hf": {"Vzz_1e21_V_per_m2": 5.28, "asymmetry": 0.0, "isotope": "177Hf", "quadrupole_coupling_size_MHz": 430, "highest_NQR_line_MHz": 92.2}}}, "structure": {"cell": {"a": 5.59, "c": 8.043}, "sites": [["Sc", "1a", 0, 0, 0], ["Sc", "6k", 0.3351, 0, 0.3228], ["Hf", "2c", "1/3", "2/3", 0]], "relaxed_in": "r²SCAN", "starting_structure": "a calculated one from the Alexandria database"}, "ground_state": {"method": "r²SCAN", "program": "dft", "energy_above_hull_meV_per_atom": 89, "magnetic_order": "antiferromagnetic"}, "notes_on_the_results": {"notes": ["At Hf, a coarser mesh of k-points may change the gradient by up to a quarter, or by 0.04 × 10²¹ V/m² where it is small.", "The remaining notes are on the crystal's structure and ground state.", "DFT often gives a metal weak moments that the real one lacks, so this one's may not be real."]}, "run_times": {"this_property": ["r²SCAN single point with electric field gradients (9 atoms, 2,250 k-points, spin-polarised): 5.2 min on 16 vCPUs (Intel Xeon).", "r²SCAN single point with electric field gradients on a coarser k-mesh as a check (9 atoms, 1,152 k-points, spin-polarised): 2.9 min on 16 vCPUs (Intel Xeon).", "Together these used 2.2 vCPU-hours."]}}